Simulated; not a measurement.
{"material": "amorphous SiO₂/largely crystalline HfO₂ with an oxide layer of 75% Ba and 25% Pb", "family": "dipole layers between amorphous silica and largely crystalline hafnia", "design": {"dopant": "Pb", "codopant": "Ba", "share": 75}, "added_cations_1e14_per_cm2": {"Ba": 5.44, "Pb": 1.81}, "method": "Learned potentials made this structure. NEP89 quenched the two films, and PET-MAD relaxed them, and then, with every mass set to 25 u, melted the middle of the stack at 5000 K, held it at 3200 K for 4.5 ps, cooled it to 1400 K in 9 ps and then to 100 K, and relaxed it. r²SCAN at 500 eV (PAW, Γ point, dipole correction) then relaxed it for up to 12 steps, towards 0.12 eV/Å. Atoms tagged 0 stayed where the potentials put them, and those tagged 2 moved as one body. The undoped stacks' and crystalline oxides' values were calculated beforehand in the DFT code, with the same PAW files. A threshold shift is the vacuum step of a blank, which is the same stack with a layer of HfO₂, less this stack's.", "check_against_measurements": "This method missed its check: for six elements, differences between mean shifts were 0.32 V off, where 0.25 was allowed and predicting no change gives 0.44. That supports a large change's direction, and not its size. The other quantities are unchecked. No measured shift was compared for Ba. No measured shift was compared for Pb.", "limits": "There is no silicon channel, gate metal or fixed charge, and the layer was put at the interface by hand. The potentials have no explicit long-range electrostatics. PET-MAD's energies favour large dipoles more than r²SCAN's do, so it probably exaggerates differences between layers. The slab's free faces can set its gap. The melt's height is fixed by an assumed volume for each oxide, which the added thickness mostly repeats.", "note": "This is one small glass. Its step scatters from glass to glass by 0.6 to 1.2 V, depending on the layer, so only the mean of many is a prediction. A state's shares are as the DFT code divides it among the atoms, and another division would give other shares.", "zero_of_the_shifts": "The blank only adds HfO₂ to HfO₂, which should shift nothing, yet its vacuum step lies 0.26 ± 0.05 V from that of the stack with no layer, for an unknown cause. So the zero of these shifts is unsure by about that much, and those from the blank were mostly more negative than the measured ones.", "threshold_shift_of_all_cells_V": {"mean": -1.368, "standard_error": 0.085, "cells": 128, "mean_from_the_stack_with_no_layer": -1.103}, "r2SCAN": {"vacuum_step_hafnia_less_silica_eV": -0.613, "slab_gap_eV": 3.616, "highest_filled_state_shares": {"O": 0.88, "Si": 0.0, "Hf": 0.0, "Ba": 0.11, "Pb": 0.0}, "lowest_empty_state_shares": {"O": 0.43, "Si": 0.0, "Hf": 0.56, "Ba": 0.01, "Pb": 0.0}, "threshold_shift_V": -1.209, "largest_force_left_eV_per_angstrom": 0.065, "dopants": {"Ba": {"effective_coordination_number": 4.96, "oxygen_bond_angstrom": 2.666, "share_of_its_oxygens_on_Si": 0.44, "share_of_its_oxygens_on_Hf": 0.52}, "Pb": {"effective_coordination_number": 3.58, "oxygen_bond_angstrom": 2.313, "share_of_its_oxygens_on_Si": 0.86, "share_of_its_oxygens_on_Hf": 0.14}}, "Si_O_Si_bridges": 44, "oxygens_on_one_Si": 8, "O_O_bonds": 0}, "structure_from_the_learned_potentials": {"cell_angstrom": [10.5, 10.5, 30.0], "elements": "O O Si O O O O O O Si Si Si Si O O Si O Si O O O Si Si O O Si O O Si O O O O Si O Si Si O O Si O O O O O O O O Si O O O Si O O O O Si Si Si Si O Si Si O O O O O Si O O Hf O O Hf O Hf Hf O O O Hf Hf O O Hf O Hf O Hf O O O Hf O Hf O O O O O Hf O O O O O O O O O O O O O O O O Hf O O Hf Hf O O O Hf O O Hf Hf O O O Hf O O Hf Hf O Hf Hf Hf O O O O Ba Pb O Ba Ba Ba O O Ba O Pb Ba", "tags": "1100100101001000111011101110101010011110011010010110010101100001001110102121212121212111222222121111122122221112111121111112112222112222122121221111111111111111", "positions_angstrom": [[2.434, 2.988, 12.822], [4.449, 8.329, 10.123], [0.344, 5.976, 6.39], [9.718, 9.804, 5.578], [4.056, 2.734, 10.663], [4.152, 6.838, 8.076], [7.251, 0.693, 5.462], [8.184, 3.89, 11.33], [0.529, 8.757, 7.697], [7.22, 10.251, 11.546], [0.458, 9.596, 9.069], [3.5, 6.407, 6.649], [6.113, 6.297, 13.224], [6.832, 5.11, 6.94], [0.654, 3.058, 8.121], [5.507, 4.121, 6.808], [7.062, 10.169, 9.941], [9.923, 8.894, 11.666], [7.945, 5.625, 9.363], [6.113, 8.684, 8.082], [0.952, 2.531, 10.766], [5.319, 3.355, 9.883], [7.306, 5.188, 10.804], [4.323, 5.068, 6.193], [0.569, 9.995, 12.212], [2.095, 9.875, 11.573], [5.688, 4.755, 13.564], [5.189, 3.599, 8.316], [0.255, 2.085, 9.382], [5.562, 2.706, 5.936], [7.303, 6.229, 12.036], [8.28, 10.356, 7.666], [7.932, 1.238, 11.855], [6.818, 10.139, 8.349], [4.544, 0.043, 5.546], [3.644, 2.16, 12.138], [5.681, 3.259, 14.256], [5.96, 10.046, 12.417], [9.793, 9.034, 10.03], [5.759, 1.071, 6.099], [3.595, 9.379, 7.697], [4.865, 7.077, 12.505], [6.581, 2.352, 9.986], [9.48, 6.137, 7.319], [4.907, 3.255, 15.664], [8.721, 3.647, 7.67], [3.735, 7.748, 5.687], [1.813, 9.437, 10.022], [0.486, 8.895, 6.063], [9.176, 2.042, 9.699], [10.397, 7.473, 12.202], [1.92, 6.02, 6.867], [4.563, 8.34, 8.501], [2.823, 6.31, 10.971], [1.916, 9.595, 5.618], [5.766, 4.758, 10.567], [0.292, 7.362, 5.493], [3.769, 7.504, 11.38], [8.0, 2.383, 10.729], [8.717, 0.44, 6.194], [3.476, 9.358, 6.068], [0.119, 4.393, 5.911], [10.071, 3.192, 6.905], [0.888, 3.137, 12.331], [9.642, 1.796, 6.193], [0.574, 0.648, 8.693], [2.902, 8.639, 12.254], [4.899, 2.249, 13.162], [7.214, 2.753, 14.518], [8.234, 5.179, 7.807], [8.452, 9.321, 12.191], [5.866, 0.78, 7.696], [6.6, 5.932, 23.011], [4.872, 4.916, 19.029], [4.851, 7.046, 22.72], [4.663, 6.901, 19.992], [6.598, 4.559, 24.483], [5.167, 3.684, 20.462], [1.352, 3.269, 24.111], [4.227, 10.434, 18.309], [3.102, 4.56, 24.482], [3.085, 5.902, 20.903], [8.351, 8.519, 24.107], [1.462, 4.527, 20.422], [1.353, 9.774, 22.524], [9.215, 2.222, 17.793], [8.95, 1.754, 19.725], [7.409, 3.222, 20.08], [3.1, 5.932, 23.008], [3.1, 9.809, 24.483], [10.101, 0.686, 23.007], [10.101, 4.562, 24.484], [3.101, 2.119, 24.538], [6.601, 7.368, 24.536], [10.195, 6.986, 18.788], [1.352, 4.523, 22.527], [8.275, 5.13, 20.246], [10.156, 5.719, 20.882], [1.662, 0.059, 18.712], [0.006, 3.158, 19.919], [4.964, 1.918, 19.499], [8.349, 4.524, 22.528], [8.351, 3.268, 24.11], [9.776, 7.599, 16.998], [10.101, 2.12, 24.535], [3.1, 7.368, 24.533], [4.851, 1.797, 22.72], [10.101, 7.371, 24.535], [8.247, 10.423, 18.992], [1.162, 5.365, 18.598], [1.46, 8.01, 18.9], [8.349, 9.773, 22.523], [3.038, 3.25, 20.414], [10.053, 8.502, 20.382], [6.706, 0.388, 20.977], [3.022, 0.553, 20.896], [8.35, 7.048, 22.719], [1.991, 2.873, 17.795], [6.38, 5.7, 20.903], [4.9, 10.197, 20.328], [3.458, 8.626, 20.27], [4.357, 7.339, 18.062], [2.913, 1.639, 19.058], [6.6, 0.683, 23.01], [10.164, 0.562, 20.881], [2.621, 8.456, 16.014], [10.1, 9.812, 24.476], [1.352, 8.519, 24.107], [4.85, 9.77, 22.526], [1.352, 1.8, 22.72], [8.084, 9.128, 20.44], [2.969, 8.826, 17.886], [4.852, 4.521, 22.525], [6.602, 2.118, 24.536], [6.601, 9.81, 24.482], [4.851, 8.516, 24.109], [6.067, 8.495, 20.121], [8.35, 1.799, 22.719], [3.1, 0.683, 23.011], [0.054, 3.75, 17.66], [1.35, 7.048, 22.718], [1.286, 9.528, 20.391], [10.1, 5.934, 23.011], [4.852, 3.268, 24.109], [9.079, 5.051, 18.411], [10.289, 2.455, 13.304], [3.02, 0.661, 11.894], [6.51, 7.108, 14.531], [0.684, 7.168, 14.937], [9.159, 4.308, 14.052], [8.197, 7.163, 19.52], [3.471, 4.937, 16.848], [4.79, 9.322, 14.386], [6.463, 1.663, 17.205], [6.786, 10.142, 15.84], [0.5, 4.709, 12.356], [8.606, 0.614, 14.385], [0.185, 4.533, 15.855], [0.714, 6.03, 10.592], [7.191, 7.935, 16.948]]}, "structure_after_r2SCAN": {"cell_angstrom": [10.5, 10.5, 30.0], "elements": "O O Si O O O O O O Si Si Si Si O O Si O Si O O O Si Si O O Si O O Si O O O O Si O Si Si O O Si O O O O O O O O Si O O O Si O O O O Si Si Si Si O Si Si O O O O O Si O O Hf O O Hf O Hf Hf O O O Hf Hf O O Hf O Hf O Hf O O O Hf O Hf O O O O O Hf O O O O O O O O O O O O O O O O Hf O O Hf Hf O O O Hf O O Hf Hf O O O Hf O O Hf Hf O Hf Hf Hf O O O O Ba Pb O Ba Ba Ba O O Ba O Pb Ba", "tags": "1100100101001000111011101110101010011110011010010110010101100001001110102121212121212111222222121111122122221112111121111112112222112222122121221111111111111111", "positions_angstrom": [[2.521, 2.942, 12.778], [4.431, 8.338, 10.112], [0.344, 5.976, 6.39], [9.718, 9.804, 5.578], [4.066, 2.616, 10.575], [4.152, 6.838, 8.076], [7.251, 0.693, 5.462], [8.18, 3.875, 11.322], [0.529, 8.757, 7.697], [7.19, 10.226, 11.528], [0.458, 9.596, 9.069], [3.5, 6.407, 6.649], [6.052, 6.216, 13.132], [6.832, 5.11, 6.94], [0.654, 3.058, 8.121], [5.507, 4.121, 6.808], [7.133, 10.183, 9.911], [9.865, 8.856, 11.605], [7.935, 5.614, 9.354], [6.113, 8.684, 8.082], [1.086, 2.571, 10.69], [5.338, 3.292, 9.862], [7.286, 5.155, 10.779], [4.323, 5.068, 6.193], [0.536, 9.912, 12.209], [2.069, 9.805, 11.576], [5.703, 4.65, 13.458], [5.189, 3.599, 8.316], [0.294, 2.085, 9.382], [5.562, 2.706, 5.936], [7.264, 6.228, 11.976], [8.28, 10.356, 7.666], [7.88, 1.209, 11.889], [6.818, 10.139, 8.349], [4.544, 0.043, 5.546], [3.682, 2.066, 12.064], [5.794, 3.128, 14.083], [5.826, 9.934, 12.181], [9.752, 9.067, 9.985], [5.759, 1.071, 6.099], [3.595, 9.379, 7.697], [4.774, 6.927, 12.416], [6.635, 2.337, 9.941], [9.48, 6.137, 7.319], [5.015, 3.038, 15.48], [8.721, 3.647, 7.67], [3.735, 7.748, 5.687], [1.793, 9.401, 10.02], [0.486, 8.895, 6.063], [9.236, 2.029, 9.774], [10.33, 7.4, 12.021], [1.92, 6.02, 6.867], [4.563, 8.34, 8.501], [2.774, 6.313, 10.784], [1.916, 9.595, 5.618], [5.753, 4.693, 10.566], [0.292, 7.362, 5.493], [3.724, 7.458, 11.307], [8.016, 2.344, 10.757], [8.717, 0.44, 6.194], [3.476, 9.358, 6.068], [0.119, 4.393, 5.911], [10.071, 3.192, 6.905], [0.992, 3.18, 12.246], [9.642, 1.796, 6.193], [0.574, 0.648, 8.693], [2.848, 8.543, 12.234], [5.002, 2.133, 12.998], [7.349, 2.702, 14.322], [8.234, 5.179, 7.807], [8.422, 9.297, 12.18], [5.866, 0.78, 7.696], [6.786, 5.766, 22.514], [5.038, 4.761, 18.522], [5.037, 6.88, 22.223], [4.862, 6.752, 19.505], [6.784, 4.394, 23.986], [5.292, 3.553, 19.981], [1.538, 3.103, 23.614], [4.411, 10.284, 17.809], [3.288, 4.394, 23.985], [3.29, 5.722, 20.406], [8.537, 8.353, 23.61], [1.642, 4.378, 19.935], [1.539, 9.608, 22.027], [9.439, 2.02, 17.267], [9.167, 1.577, 19.22], [7.619, 3.045, 19.536], [3.286, 5.766, 22.511], [3.286, 9.644, 23.986], [10.287, 0.52, 22.51], [10.287, 4.396, 23.986], [3.287, 1.953, 24.04], [6.787, 7.203, 24.039], [10.375, 6.816, 18.308], [1.538, 4.358, 22.03], [8.454, 4.957, 19.75], [10.345, 5.542, 20.386], [1.845, -0.12, 18.226], [0.215, 2.969, 19.421], [5.133, 1.754, 19.069], [8.535, 4.358, 22.031], [8.537, 3.102, 23.613], [9.944, 7.44, 16.534], [10.287, 1.955, 24.038], [3.286, 7.202, 24.036], [5.037, 1.631, 22.223], [10.287, 7.206, 24.038], [8.476, 10.231, 18.493], [1.359, 5.198, 18.11], [1.649, 7.816, 18.46], [8.535, 9.608, 22.026], [3.206, 3.092, 19.91], [10.235, 8.338, 19.903], [6.91, 0.23, 20.473], [3.194, 0.39, 20.4], [8.536, 6.882, 22.222], [2.169, 2.702, 17.302], [6.551, 5.523, 20.405], [5.088, 10.051, 19.842], [3.655, 8.47, 19.785], [4.555, 7.209, 17.59], [3.099, 1.474, 18.558], [6.786, 0.517, 22.513], [10.354, 0.391, 20.391], [2.763, 8.265, 15.601], [10.286, 9.646, 23.979], [1.538, 8.353, 23.61], [5.036, 9.604, 22.029], [1.538, 1.634, 22.223], [8.28, 8.966, 19.966], [3.128, 8.667, 17.448], [5.038, 4.356, 22.028], [6.788, 1.953, 24.039], [6.787, 9.644, 23.985], [5.037, 8.35, 23.612], [6.26, 8.349, 19.607], [8.536, 1.634, 22.222], [3.286, 0.517, 22.514], [0.262, 3.574, 17.19], [1.536, 6.883, 22.221], [1.466, 9.356, 19.912], [10.286, 5.768, 22.514], [5.038, 3.102, 23.612], [9.28, 4.876, 17.932], [10.314, 2.493, 13.1], [2.993, 0.586, 11.891], [6.391, 7.018, 14.447], [0.889, 6.957, 14.465], [9.122, 4.308, 13.866], [8.386, 6.986, 19.057], [3.616, 4.902, 16.374], [4.904, 9.363, 14.291], [6.655, 1.604, 16.91], [7.043, 10.11, 15.494], [0.673, 4.763, 12.265], [9.031, 0.577, 14.395], [0.371, 4.379, 15.415], [0.687, 5.971, 10.417], [7.358, 7.899, 16.65]]}, "run_times": ["melt and quench of 2 cells with the learned potential PET-MAD, 64 runs (160 atoms): 2,989 to 5,808 s each on 4 vCPUs (AMD EPYC, Intel Xeon).", "r²SCAN relaxation, 128 runs (160 atoms): 133 to 1,210 s each on 16 vCPUs (AMD EPYC, Intel Xeon).", "HSE06 single point, 4 runs (160 atoms): 426 to 1,100 s each on 16 vCPUs (AMD EPYC, Intel Xeon)."]}